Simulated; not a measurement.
{"material": "amorphous Si₆₈Ca₃₂ oxide", "nominal_atomic_percent": {"Ca": 11.94, "O": 62.69, "Si": 25.37}, "how_its_cells_were_made": "The learned potential PET-MAD-S 1.6 cooled 6 melts of about 100 atoms (starting temperature 3700 to 4500 K) at 81 to 98 K/ps, with its pressure corrected to DFT's, to 45% of their starting temperature, and then to 300 K in a few ps. VASP, in r²SCAN+rVV10 without spin, then relaxed each glass's atoms and volume at 0 K. Springs kept the hot anions from pairing. So fast a quench leaves more disorder than a real glass has, and the composition may really crystallise or unmix.", "cells": 6, "density": {"method": "The volume that VASP's r²SCAN+rVV10 gave after the learned potential's quench.", "known_error": "It was 4% from the measured density (root mean square) in 45 oxide glasses and dense films.", "g_per_cm3": 2.62}, "thermal_conductivity": {"method": "Calculated by the harmonic theory of Allen and Feldman, in r²SCAN+rVV10 without spin, by our plane-wave PAW DFT code. That relaxed each cell's atoms again at its volume, to 0.003 eV/Å, and found its force constants by perturbation theory, at 500 eV and Γ. They were interpolated to 4×4×4 wavevectors, with the long-ranged forces of the Born charges. A mode's diffusivity sums its couplings to the others by the heat flux, and we gave that sum's delta function a Gaussian's standard deviation of 1.3 to 1.4 meV, which is four spacings of the lower half of the modes. The modes have Bose–Einstein statistics, and the structure is frozen at every temperature. Anharmonicity, the long free paths of sound waves, any electrons' heat and a film's interfaces are left out.", "known_error": "It usually reads low, and it failed its check on films. For about 55 bulk oxide glasses at room temperature, it gave a median 0.8 of the measured value, and 0.65 to 1.1 for eight in ten. About a quarter of those were measured as diffusivities, which we multiplied by our own heat capacities. For 19 oxide and nitride films the median was 0.8 too, but that range was 0.5 to 1.6, and it predicted the changes between one laboratory's films no better than assuming none. In–Zn and In–Ga–Zn oxides read 0.45 to 0.75, and no oxide of Hf or Zr could be checked. Other temperatures are nearly unchecked, and the cold values can be much lower still, as Si₃N₄'s was at 100 K.", "numerical_tests": "In tests on three to fourteen oxide cells each, other k-points, a higher cutoff or HSE06 moved the value at 300 K by under 2%. Twice the atoms moved Al₂O₃'s by 2%, and SiO₂'s by −1 ± 8%. VASP's force constants, with our own sum, agreed within 3% in two cells.", "cautions": ["Some of these results are doubtful; see the notes after them."], "at_300_k_w_per_m_k": 0.827, "its_standard_error_over_the_cells": 0.01, "by_cell_at_300_k_w_per_m_k": {"1": 0.825, "2": 0.762, "3": 0.865, "4": 0.818, "5": 0.843, "6": 0.849}, "thermal_diffusivity_at_300_k_mm2_per_s": 0.431, "by_temperature_w_per_m_k": {"100 K": 0.447, "150 K": 0.602, "200 K": 0.704, "250 K": 0.775, "300 K": 0.827, "400 K": 0.899, "500 K": 0.943, "600 K": 0.973}, "notes_on_the_results": {"cautions": ["In cells 2 and 6, some interpolated modes away from Γ are imaginary, and are left out."]}}, "minimum_thermal_conductivity": {"method": "Cahill and Pohl's formula, for comparison, with the speeds of sound from Voigt's averages of VASP's r²SCAN+rVV10 elastic constants. For those a learned potential proposed how the ions follow a strain.", "known_error": "For about 75 oxides and nitrides, the value at 300 K was a median 1.0 times the measured one, and 0.7 to 1.6 for eight in ten. Such cells' Young's moduli average about a fifth under the measured ones, so the speeds are probably a tenth low.", "longitudinal_and_transverse_speeds_km_per_s": [5.67, 3.17], "at_300_k_w_per_m_k": 1.0, "at_high_temperature_w_per_m_k": 1.2}, "thermodynamics": {"method": "Our harmonic sums over the same r²SCAN+rVV10 modes of our DFT code, at constant volume.", "known_error": "They weren't checked against measurements. They leave out anharmonicity, expansion, the glass transition and the configurational entropy.", "heat_capacity_j_per_g_k": {"100 K": 0.287, "150 K": 0.438, "200 K": 0.559, "250 K": 0.655, "300 K": 0.733, "400 K": 0.849, "500 K": 0.926, "600 K": 0.978}, "vibrational_entropy_at_300_k_j_per_k_and_mole_of_atoms": 16.2, "zero_point_energy_mev_per_atom": 92.6}, "vibrations": {"method": "Our sums over the same harmonic r²SCAN+rVV10 modes and Allen–Feldman diffusivities of our DFT code, with the cells pooled. A participation ratio is 1 where all atoms share a mode's energy equally.", "known_error": "They weren't checked against measurements. In four cells of various glasses, VASP's wavenumbers agreed within about 5 cm⁻¹ (root mean square). So small a cell describes the lowest band poorly, and overstates a localised mode's participation ratio.", "columns": ["per cent of the modes", "their mean diffusivity in mm²/s", "per cent of the conductivity at 300 K", "their mean participation ratio at Γ", "per cent of the infrared intensity at Γ, by the Born charges of every cell"], "by_wavenumber_per_cm": {"0 to 100": [6.8, 0.847, 20.5, 0.42, 0.5], "100 to 200": [14.9, 0.602, 30.9, 0.4, 2.3], "200 to 300": [14.6, 0.45, 21.0, 0.42, 5.2], "300 to 400": [12.9, 0.308, 11.4, 0.43, 6.1], "400 to 500": [12.4, 0.284, 8.7, 0.44, 11.7], "500 to 600": [5.8, 0.199, 2.5, 0.36, 3.4], "600 to 700": [4.4, 0.171, 1.3, 0.3, 2.7], "700 to 800": [5.2, 0.178, 1.2, 0.23, 4.4], "800 to 900": [2.8, 0.083, 0.3, 0.13, 3.8], "900 to 1000": [6.1, 0.115, 0.5, 0.13, 23.7], "1000 to 1100": [9.0, 0.209, 1.1, 0.22, 25.6], "1100 to 1200": [4.7, 0.244, 0.5, 0.14, 9.3], "1200 to 1300": [0.5, 0.14, 0.0, 0.04, 1.2]}}, "dielectric_response": {"method": "Perturbation theory in r²SCAN+rVV10 by our DFT code, on a shifted 2×2×2 mesh, with the ions' part from the harmonic modes at Γ. One soft mode can dominate that part in a cell, so these are medians over every cell.", "known_error": "These weren't themselves checked against measurements. In 356 oxide cells both constants were a median 2% above those of a method in VASP, whose static constant erred by about 25% against measured oxides. That one was 1.6 to 1.8 times too high for five of nine films with much La or Zr, and only 0.4 to 0.6 of the four highest measured constants, those of Nb₂O₅, SrTa₂O₆, LaLuO₃ and a bismuth borate.", "electronic_dielectric_constant": 2.49, "static_dielectric_constant": 6.57, "mean_born_charges_e": {"Ca": 2.34, "O": -1.72, "Si": 3.14}}, "run_times": ["r²SCAN+rVV10 relaxation, perturbation theory with a field and Allen–Feldman sums in our DFT code, 6 runs (99 to 102 atoms): 409 to 575 s each on 16 vCPUs (AMD EPYC)."]}